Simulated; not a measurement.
{"series": "dissociative adsorption, as the face changes (reaction: Sb(CH₃)₃(g) → Sb(CH₃)₂* + CH₃*; crystal: Si; cover of the other sites: H)", "what_changes": "the face", "about": "These values are gathered from the members' own records, and the series may have further members that aren't given here. A pair of members is compared in the methods that have both. The methods disagree on it if two put it in opposite orders, each by more than any stated margin, and it's otherwise too close to tell if one is within that margin. Signs are counted likewise. A percentage is null where the mean size is within the margin. Agreement between methods doesn't show that they're right.", "quantities": [{"quantity": "the barrier from the lowest earlier minimum on the surface to the saddle, in eV", "methods_and_checks": [{"for": ["(001)-2×1 with rebonded SB steps, at two neighbouring rebonded atoms at a step's foot (bare Si and bare Si)"], "about": "Plane-wave PAW DFT on slabs in the DFT code, with no zero-point terms. A learned potential proposed the structures, r²SCAN+rVV10 converged them, and any other method is a single point on those. This sort of step missed our check against measurements. Against 3 measured activation energies of hydrides' and HCl's sticking on Si(001) and Ge(001), with zero-point terms added and the lowest of our mechanisms for each, r²SCAN+rVV10 was off by 0.33 eV on average (98% of their mean size), and too low in each. On the same structures the error was 0.26 eV (77%) in HSE06-D3(BJ), 0.21 eV (62%) in rev-vdW-DF2, 0.19 eV (57%) in RPBE. An apparent activation energy of sticking is only a rough measure of the saddle's energy from the gas. RPBE has no dispersion term, so can put a state that dispersion binds, as it does a large adsorbed molecule, far too high. The methods' agreement is therefore also counted without it."}, {"for": ["(110), at two bonded surface atoms (bare Si and bare Si)"], "about": "Plane-wave PAW DFT on slabs in the DFT code, with no zero-point terms. A learned potential proposed the structures, r²SCAN+rVV10 converged them, and any other method is a single point on those. This sort of step missed our check against measurements. Against 3 measured activation energies of hydrides' and HCl's sticking on Si(001) and Ge(001), with zero-point terms added and the lowest of our mechanisms for each, r²SCAN+rVV10 was off by 0.33 eV on average (98% of their mean size), and too low in each. On the same structures the error was 0.26 eV (77%) in HSE06-D3(BJ), 0.21 eV (62%) in rev-vdW-DF2, 0.19 eV (57%) in RPBE. An apparent activation energy of sticking is only a rough measure of the saddle's energy from the gas. RPBE has no dispersion term, so can put a state that dispersion binds, as it does a large adsorbed molecule, far too high. The methods' agreement is therefore also counted without it. A value “on a cluster” is a hybrid's on the slab, corrected to the named method on a cluster that is cut from it, and so isn't independent of that hybrid's."}], "members": [{"member": "(001)-2×1 with rebonded SB steps, at two neighbouring rebonded atoms at a step's foot (bare Si and bare Si)", "r²SCAN+rVV10": 1.3, "HSE06-D3(BJ)": 1.46, "rev-vdW-DF2": 1.22, "RPBE": 1.34}, {"member": "(110), at two bonded surface atoms (bare Si and bare Si)", "note": "The program warned of one of its states in RPBE.", "r²SCAN+rVV10": 1.63, "HSE06-D3(BJ)": 1.83, "rev-vdW-DF2": 1.75, "RPBE": 1.63}], "agreement": {"margin": 0.03, "all methods but RPBE": {"on_each_member's_sign": {"agree": 2, "disagree": 0}, "on_each_pair's_order": {"agree": 1, "disagree": 0}}, "all methods": {"on_each_member's_sign": {"agree": 2, "disagree": 0}, "on_each_pair's_order": {"agree": 1, "disagree": 0}}, "HSE06-D3(BJ) against r²SCAN+rVV10": {"on_each_member's_sign": {"agree": 2, "disagree": 0}, "on_each_pair's_order": {"agree": 1, "disagree": 0}, "mean_difference": 0.18, "mean_absolute_difference_as_percent_of_the_mean_size": 12.3, "mean_absolute_difference_in_changes_between_members_as_percent_of_their_mean_size": 12.1}, "rev-vdW-DF2 against r²SCAN+rVV10": {"on_each_member's_sign": {"agree": 2, "disagree": 0}, "on_each_pair's_order": {"agree": 1, "disagree": 0}, "mean_difference": 0.02, "mean_absolute_difference_as_percent_of_the_mean_size": 6.8, "mean_absolute_difference_in_changes_between_members_as_percent_of_their_mean_size": 60.6}, "RPBE against r²SCAN+rVV10": {"on_each_member's_sign": {"agree": 2, "disagree": 0}, "on_each_pair's_order": {"agree": 1, "disagree": 0}, "mean_difference": 0.02, "mean_absolute_difference_as_percent_of_the_mean_size": 1.4, "mean_absolute_difference_in_changes_between_members_as_percent_of_their_mean_size": 12.1}}}, {"quantity": "the largest rise on the whole way from the reactants to the products, any desorption included, in eV", "methods_and_checks": [{"for": ["(001)-2×1 with rebonded SB steps, at two neighbouring rebonded atoms at a step's foot (bare Si and bare Si)"], "about": "Plane-wave PAW DFT on slabs in the DFT code, with no zero-point terms. A learned potential proposed the structures, r²SCAN+rVV10 converged them, and any other method is a single point on those. This sort of step missed our check against measurements. Against 3 measured activation energies of hydrides' and HCl's sticking on Si(001) and Ge(001), with zero-point terms added and the lowest of our mechanisms for each, r²SCAN+rVV10 was off by 0.33 eV on average (98% of their mean size), and too low in each. On the same structures the error was 0.26 eV (77%) in HSE06-D3(BJ), 0.21 eV (62%) in rev-vdW-DF2, 0.19 eV (57%) in RPBE. An apparent activation energy of sticking is only a rough measure of the saddle's energy from the gas. RPBE has no dispersion term, so can put a state that dispersion binds, as it does a large adsorbed molecule, far too high. The methods' agreement is therefore also counted without it."}, {"for": ["(110), at two bonded surface atoms (bare Si and bare Si)"], "about": "Plane-wave PAW DFT on slabs in the DFT code, with no zero-point terms. A learned potential proposed the structures, r²SCAN+rVV10 converged them, and any other method is a single point on those. This sort of step missed our check against measurements. Against 3 measured activation energies of hydrides' and HCl's sticking on Si(001) and Ge(001), with zero-point terms added and the lowest of our mechanisms for each, r²SCAN+rVV10 was off by 0.33 eV on average (98% of their mean size), and too low in each. On the same structures the error was 0.26 eV (77%) in HSE06-D3(BJ), 0.21 eV (62%) in rev-vdW-DF2, 0.19 eV (57%) in RPBE. An apparent activation energy of sticking is only a rough measure of the saddle's energy from the gas. RPBE has no dispersion term, so can put a state that dispersion binds, as it does a large adsorbed molecule, far too high. The methods' agreement is therefore also counted without it. A value “on a cluster” is a hybrid's on the slab, corrected to the named method on a cluster that is cut from it, and so isn't independent of that hybrid's."}], "members": [{"member": "(001)-2×1 with rebonded SB steps, at two neighbouring rebonded atoms at a step's foot (bare Si and bare Si)", "r²SCAN+rVV10": 1.3, "HSE06-D3(BJ)": 1.46, "rev-vdW-DF2": 1.22, "RPBE": 1.34}, {"member": "(110), at two bonded surface atoms (bare Si and bare Si)", "note": "The program warned of one of its states in RPBE.", "r²SCAN+rVV10": 1.63, "HSE06-D3(BJ)": 1.83, "rev-vdW-DF2": 1.75, "RPBE": 1.63}], "agreement": {"margin": 0.03, "all methods but RPBE": {"on_each_member's_sign": {"agree": 2, "disagree": 0}, "on_each_pair's_order": {"agree": 1, "disagree": 0}}, "all methods": {"on_each_member's_sign": {"agree": 2, "disagree": 0}, "on_each_pair's_order": {"agree": 1, "disagree": 0}}, "HSE06-D3(BJ) against r²SCAN+rVV10": {"on_each_member's_sign": {"agree": 2, "disagree": 0}, "on_each_pair's_order": {"agree": 1, "disagree": 0}, "mean_difference": 0.18, "mean_absolute_difference_as_percent_of_the_mean_size": 12.3, "mean_absolute_difference_in_changes_between_members_as_percent_of_their_mean_size": 12.1}, "rev-vdW-DF2 against r²SCAN+rVV10": {"on_each_member's_sign": {"agree": 2, "disagree": 0}, "on_each_pair's_order": {"agree": 1, "disagree": 0}, "mean_difference": 0.02, "mean_absolute_difference_as_percent_of_the_mean_size": 6.8, "mean_absolute_difference_in_changes_between_members_as_percent_of_their_mean_size": 60.6}, "RPBE against r²SCAN+rVV10": {"on_each_member's_sign": {"agree": 2, "disagree": 0}, "on_each_pair's_order": {"agree": 1, "disagree": 0}, "mean_difference": 0.02, "mean_absolute_difference_as_percent_of_the_mean_size": 1.4, "mean_absolute_difference_in_changes_between_members_as_percent_of_their_mean_size": 12.1}}}, {"quantity": "the saddle's energy from the gas, in eV", "methods_and_checks": [{"for": ["(001)-2×1 with rebonded SB steps, at two neighbouring rebonded atoms at a step's foot (bare Si and bare Si)"], "about": "Plane-wave PAW DFT on slabs in the DFT code, with no zero-point terms. A learned potential proposed the structures, r²SCAN+rVV10 converged them, and any other method is a single point on those. This sort of step missed our check against measurements. Against 3 measured activation energies of hydrides' and HCl's sticking on Si(001) and Ge(001), with zero-point terms added and the lowest of our mechanisms for each, r²SCAN+rVV10 was off by 0.33 eV on average (98% of their mean size), and too low in each. On the same structures the error was 0.26 eV (77%) in HSE06-D3(BJ), 0.21 eV (62%) in rev-vdW-DF2, 0.19 eV (57%) in RPBE. An apparent activation energy of sticking is only a rough measure of the saddle's energy from the gas. RPBE has no dispersion term, so can put a state that dispersion binds, as it does a large adsorbed molecule, far too high. The methods' agreement is therefore also counted without it."}, {"for": ["(110), at two bonded surface atoms (bare Si and bare Si)"], "about": "Plane-wave PAW DFT on slabs in the DFT code, with no zero-point terms. A learned potential proposed the structures, r²SCAN+rVV10 converged them, and any other method is a single point on those. This sort of step missed our check against measurements. Against 3 measured activation energies of hydrides' and HCl's sticking on Si(001) and Ge(001), with zero-point terms added and the lowest of our mechanisms for each, r²SCAN+rVV10 was off by 0.33 eV on average (98% of their mean size), and too low in each. On the same structures the error was 0.26 eV (77%) in HSE06-D3(BJ), 0.21 eV (62%) in rev-vdW-DF2, 0.19 eV (57%) in RPBE. An apparent activation energy of sticking is only a rough measure of the saddle's energy from the gas. RPBE has no dispersion term, so can put a state that dispersion binds, as it does a large adsorbed molecule, far too high. The methods' agreement is therefore also counted without it. A value “on a cluster” is a hybrid's on the slab, corrected to the named method on a cluster that is cut from it, and so isn't independent of that hybrid's."}], "members": [{"member": "(001)-2×1 with rebonded SB steps, at two neighbouring rebonded atoms at a step's foot (bare Si and bare Si)", "r²SCAN+rVV10": -0.14, "HSE06-D3(BJ)": -0.32, "rev-vdW-DF2": -0.28, "RPBE": 0.59}, {"member": "(110), at two bonded surface atoms (bare Si and bare Si)", "note": "The program warned of one of its states in RPBE.", "r²SCAN+rVV10": 0.29, "HSE06-D3(BJ)": 0.25, "rev-vdW-DF2": 0.6, "RPBE": 1.31}], "agreement": {"margin": 0.03, "all methods but RPBE": {"on_each_member's_sign": {"agree": 2, "disagree": 0}, "on_each_pair's_order": {"agree": 1, "disagree": 0}}, "all methods": {"on_each_member's_sign": {"agree": 1, "disagree": 1}, "on_each_pair's_order": {"agree": 1, "disagree": 0}}, "HSE06-D3(BJ) against r²SCAN+rVV10": {"on_each_member's_sign": {"agree": 2, "disagree": 0}, "on_each_pair's_order": {"agree": 1, "disagree": 0}, "mean_difference": -0.11, "mean_absolute_difference_as_percent_of_the_mean_size": 51.2, "mean_absolute_difference_in_changes_between_members_as_percent_of_their_mean_size": 32.6}, "rev-vdW-DF2 against r²SCAN+rVV10": {"on_each_member's_sign": {"agree": 2, "disagree": 0}, "on_each_pair's_order": {"agree": 1, "disagree": 0}, "mean_difference": 0.085, "mean_absolute_difference_as_percent_of_the_mean_size": 104.7, "mean_absolute_difference_in_changes_between_members_as_percent_of_their_mean_size": 104.7}, "RPBE against r²SCAN+rVV10": {"on_each_member's_sign": {"agree": 1, "disagree": 1}, "on_each_pair's_order": {"agree": 1, "disagree": 0}, "mean_difference": 0.875, "mean_absolute_difference_as_percent_of_the_mean_size": 407.0, "mean_absolute_difference_in_changes_between_members_as_percent_of_their_mean_size": 67.4}}}, {"quantity": "the adsorption energy, in eV", "methods_and_checks": [{"for": ["(001)-2×1 with rebonded SB steps, at two neighbouring rebonded atoms at a step's foot (bare Si and bare Si)"], "about": "Plane-wave PAW DFT on slabs in the DFT code, with no zero-point terms. A learned potential proposed the structures, r²SCAN+rVV10 converged them, and any other method is a single point on those. This sort of step missed our check against measurements. Against 3 measured activation energies of hydrides' and HCl's sticking on Si(001) and Ge(001), with zero-point terms added and the lowest of our mechanisms for each, r²SCAN+rVV10 was off by 0.33 eV on average (98% of their mean size), and too low in each. On the same structures the error was 0.26 eV (77%) in HSE06-D3(BJ), 0.21 eV (62%) in rev-vdW-DF2, 0.19 eV (57%) in RPBE. An apparent activation energy of sticking is only a rough measure of the saddle's energy from the gas. RPBE has no dispersion term, so can put a state that dispersion binds, as it does a large adsorbed molecule, far too high. The methods' agreement is therefore also counted without it."}, {"for": ["(110), at two bonded surface atoms (bare Si and bare Si)"], "about": "Plane-wave PAW DFT on slabs in the DFT code, with no zero-point terms. A learned potential proposed the structures, r²SCAN+rVV10 converged them, and any other method is a single point on those. This sort of step missed our check against measurements. Against 3 measured activation energies of hydrides' and HCl's sticking on Si(001) and Ge(001), with zero-point terms added and the lowest of our mechanisms for each, r²SCAN+rVV10 was off by 0.33 eV on average (98% of their mean size), and too low in each. On the same structures the error was 0.26 eV (77%) in HSE06-D3(BJ), 0.21 eV (62%) in rev-vdW-DF2, 0.19 eV (57%) in RPBE. An apparent activation energy of sticking is only a rough measure of the saddle's energy from the gas. RPBE has no dispersion term, so can put a state that dispersion binds, as it does a large adsorbed molecule, far too high. The methods' agreement is therefore also counted without it. A value “on a cluster” is a hybrid's on the slab, corrected to the named method on a cluster that is cut from it, and so isn't independent of that hybrid's."}], "members": [{"member": "(001)-2×1 with rebonded SB steps, at two neighbouring rebonded atoms at a step's foot (bare Si and bare Si)", "r²SCAN+rVV10": -1.45, "HSE06-D3(BJ)": -1.78, "rev-vdW-DF2": -1.5, "RPBE": -0.75}, {"member": "(110), at two bonded surface atoms (bare Si and bare Si)", "r²SCAN+rVV10": -1.34, "CCSD(T) on a cluster": -1.39, "HSE06-D3(BJ)": -1.58, "rev-vdW-DF2": -1.15, "RPBE": -0.32, "ωB97M-V on a cluster": -1.42}], "agreement": {"margin": 0.03, "all methods but RPBE and CCSD(T) on a cluster and ωB97M-V on a cluster": {"on_each_member's_sign": {"agree": 2, "disagree": 0}, "on_each_pair's_order": {"agree": 1, "disagree": 0}}, "all methods": {"on_each_member's_sign": {"agree": 2, "disagree": 0}, "on_each_pair's_order": {"agree": 1, "disagree": 0}}, "HSE06-D3(BJ) against r²SCAN+rVV10": {"on_each_member's_sign": {"agree": 2, "disagree": 0}, "on_each_pair's_order": {"agree": 1, "disagree": 0}, "mean_difference": -0.285, "mean_absolute_difference_as_percent_of_the_mean_size": 20.4, "mean_absolute_difference_in_changes_between_members_as_percent_of_their_mean_size": 81.8}, "rev-vdW-DF2 against r²SCAN+rVV10": {"on_each_member's_sign": {"agree": 2, "disagree": 0}, "on_each_pair's_order": {"agree": 1, "disagree": 0}, "mean_difference": 0.07, "mean_absolute_difference_as_percent_of_the_mean_size": 8.6, "mean_absolute_difference_in_changes_between_members_as_percent_of_their_mean_size": 218.2}, "RPBE against r²SCAN+rVV10": {"on_each_member's_sign": {"agree": 2, "disagree": 0}, "on_each_pair's_order": {"agree": 1, "disagree": 0}, "mean_difference": 0.86, "mean_absolute_difference_as_percent_of_the_mean_size": 61.6, "mean_absolute_difference_in_changes_between_members_as_percent_of_their_mean_size": 290.9}}}, {"quantity": "the reaction energy, in eV", "methods_and_checks": [{"for": ["(001)-2×1 with rebonded SB steps, at two neighbouring rebonded atoms at a step's foot (bare Si and bare Si)"], "about": "Plane-wave PAW DFT on slabs in the DFT code, with no zero-point terms. A learned potential proposed the structures, r²SCAN+rVV10 converged them, and any other method is a single point on those. This sort of step missed our check against measurements. Against 3 measured activation energies of hydrides' and HCl's sticking on Si(001) and Ge(001), with zero-point terms added and the lowest of our mechanisms for each, r²SCAN+rVV10 was off by 0.33 eV on average (98% of their mean size), and too low in each. On the same structures the error was 0.26 eV (77%) in HSE06-D3(BJ), 0.21 eV (62%) in rev-vdW-DF2, 0.19 eV (57%) in RPBE. An apparent activation energy of sticking is only a rough measure of the saddle's energy from the gas. RPBE has no dispersion term, so can put a state that dispersion binds, as it does a large adsorbed molecule, far too high. The methods' agreement is therefore also counted without it."}, {"for": ["(110), at two bonded surface atoms (bare Si and bare Si)"], "about": "Plane-wave PAW DFT on slabs in the DFT code, with no zero-point terms. A learned potential proposed the structures, r²SCAN+rVV10 converged them, and any other method is a single point on those. This sort of step missed our check against measurements. Against 3 measured activation energies of hydrides' and HCl's sticking on Si(001) and Ge(001), with zero-point terms added and the lowest of our mechanisms for each, r²SCAN+rVV10 was off by 0.33 eV on average (98% of their mean size), and too low in each. On the same structures the error was 0.26 eV (77%) in HSE06-D3(BJ), 0.21 eV (62%) in rev-vdW-DF2, 0.19 eV (57%) in RPBE. An apparent activation energy of sticking is only a rough measure of the saddle's energy from the gas. RPBE has no dispersion term, so can put a state that dispersion binds, as it does a large adsorbed molecule, far too high. The methods' agreement is therefore also counted without it. A value “on a cluster” is a hybrid's on the slab, corrected to the named method on a cluster that is cut from it, and so isn't independent of that hybrid's."}], "members": [{"member": "(001)-2×1 with rebonded SB steps, at two neighbouring rebonded atoms at a step's foot (bare Si and bare Si)", "r²SCAN+rVV10": -3.18, "HSE06-D3(BJ)": -3.45, "rev-vdW-DF2": -3.16, "RPBE": -2.31}, {"member": "(110), at two bonded surface atoms (bare Si and bare Si)", "r²SCAN+rVV10": -2.92, "HSE06-D3(BJ)": -3.15, "rev-vdW-DF2": -2.68, "RPBE": -1.69}], "agreement": {"margin": 0.03, "all methods but RPBE": {"on_each_member's_sign": {"agree": 2, "disagree": 0}, "on_each_pair's_order": {"agree": 1, "disagree": 0}}, "all methods": {"on_each_member's_sign": {"agree": 2, "disagree": 0}, "on_each_pair's_order": {"agree": 1, "disagree": 0}}, "HSE06-D3(BJ) against r²SCAN+rVV10": {"on_each_member's_sign": {"agree": 2, "disagree": 0}, "on_each_pair's_order": {"agree": 1, "disagree": 0}, "mean_difference": -0.25, "mean_absolute_difference_as_percent_of_the_mean_size": 8.2, "mean_absolute_difference_in_changes_between_members_as_percent_of_their_mean_size": 15.4}, "rev-vdW-DF2 against r²SCAN+rVV10": {"on_each_member's_sign": {"agree": 2, "disagree": 0}, "on_each_pair's_order": {"agree": 1, "disagree": 0}, "mean_difference": 0.13, "mean_absolute_difference_as_percent_of_the_mean_size": 4.3, "mean_absolute_difference_in_changes_between_members_as_percent_of_their_mean_size": 84.6}, "RPBE against r²SCAN+rVV10": {"on_each_member's_sign": {"agree": 2, "disagree": 0}, "on_each_pair's_order": {"agree": 1, "disagree": 0}, "mean_difference": 1.05, "mean_absolute_difference_as_percent_of_the_mean_size": 34.4, "mean_absolute_difference_in_changes_between_members_as_percent_of_their_mean_size": 138.5}}}]}